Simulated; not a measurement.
{"formula": "Zn2SnSiAs4", "space_group": "I-4", "property": "point defect", "of": {"defect": "Sn vacancy"}, "method": {"name": "HSE06 supercell at one k-point, with the atoms held where r²SCAN left them after a search in PBEsol, and corrected for its size", "program": "VASP 6.6.1, with our DFT code for the band gap and the permittivities, and pydefect 0.10.1 for the correction", "known_error": "This sort of defect wasn't checked systematically, but donors' levels deeper than 0.1 eV were 0.3 eV from measured ones on average, and anion vacancies' 0.5 eV."}, "notes": ["Charges from +2 to −4 were calculated, in a supercell of 48 atoms whose images lie 10.7 Å apart. There, at one mean-value k-point, away from Γ, VASP relaxed 42 defect structures with PBEsol, and then, with r²SCAN, the best at each charge that the defect held. A relaxation stops, often at its first step in the second functional, once it is predicted to gain under 4 meV more in the first or 8 meV in the second, and that gain is counted. One that runs out of steps may have up to 50 meV left. The size correction (after Kumagai and Oba) uses a static permittivity of 14.0 to 14.2 by axis."], "caution": "Some of these results are doubtful; see the notes after them.", "values": {"host_band_gap_eV": 1.36, "stable_charges": [2, 1, 0, -3], "further_charges_may_be_stable": true, "transition_levels": [{"charges": "+2/+1", "above_valence_band_eV": null, "below_conduction_band_eV": null}, {"charges": "+1/0", "above_valence_band_eV": null, "below_conduction_band_eV": null}, {"charges": "0/-3", "above_valence_band_eV": 1.17, "below_conduction_band_eV": 0.2}]}, "structure": {"cell": {"a": 5.733, "c": 11.356}, "sites": [["Zn", "2a", 0, 0, 0], ["Zn", "2c", 0, 0.5, 0.25], ["Sn", "2b", 0, 0, 0.5], ["Si", "2d", 0, 0.5, 0.75], ["As", "8g", 0.2297, 0.2454, 0.8672]], "relaxed_in": "r²SCAN", "starting_structure": "a calculated one from the Open Quantum Materials Database"}, "ground_state": {"method": "r²SCAN", "program": "our DFT code", "energy_above_hull_meV_per_atom": 7, "magnetic_order": "none"}, "notes_on_the_results": {"notes": ["VASP then ran HSE06 on seven of the defect's structures and on the perfect cell, with the atoms held. Those are the states that were stable in r²SCAN or might become so, and the hybrid hasn't tested any other charge. The valence-band top is the perfect cell's highest level, moved by r²SCAN's step from its k-point to the true top, and the gap of 1.4 eV is HSE06's by our DFT code. These values leave out spin–orbit coupling, which narrows the ground state's gap by 0.10 eV.", "A hybrid can put a charge's structures and spins in another order than r²SCAN does, and tends to favour bonds between anions. So any other one that r²SCAN had relaxed was to be repeated too, if by r²SCAN's differences of energy it would come within 0.2 eV of being stable in HSE06, or within 0.8 eV where it has more such bonds than r²SCAN's choice. That added one run, at a charge of −2, but that changes none of the stable states.", "As the Fermi level rises through the gap, the defect's charge goes from +2 to +1, then 0, then −3. (0/−3) lies 1.17 eV above the valence-band top and 0.20 eV below the conduction-band bottom.", "At a charge of −3, with one unpaired electron and 57% of the atoms' spin on two As, its 4 nearest As (at first 2.61 Å away) move about 0.35 Å inwards. At a charge of 0, one As atom nearby moves 2.5 Å, into the empty site, and then has 3 As at 2.50 to 2.52 Å. At a charge of +1, with one unpaired electron and 42% of the atoms' spin on one Si, one As atom nearby moves 2.4 Å, into the empty site, and then has 3 As at 2.50 Å. At a charge of +2, one As atom nearby moves 2.4 Å, into the empty site, and then has 3 As at 2.50 Å.", "At a charge of −2 or above, the vacancy's holes can bond the anions around it in many ways. So further starting structures brought those anions together, or moved one towards the empty site. The most promising new structures, if any, were also relaxed in r²SCAN, and count where it finds them clearly lower. A still lower one isn't ruled out. That near the conduction-band bottom, and at so high a charge, (0/−3) may not lie in the gap at all, given the error of the correction for the cell's size.", "At a charge of 0, +1 and +2 it has in effect become As on Sn's site beside a vacancy of As. No barrier to that change was calculated, so a plain vacancy may persist, with other levels. Only the nearest neighbours are listed, so longer bonds may be left out.", "The closed shell at a charge of −4 didn't come out stable, but may be, since in r²SCAN the size correction and the valence-band top's move to HSE06's come to over two thirds of its level's height.", "The study in r²SCAN has these doubts, which the hybrid hasn't tested. With the Fermi level at the conduction-band bottom, Zn on Sn's site and a distant vacancy of Zn together cost 2.0 eV less, so there this vacancy may turn into such a pair.", "The charge +1 is stable by only 0.05 eV, which is within this method's error, so it may not be stable at all.", "Separate calculations, on this crystal or similar ones, suggest that, at a charge of 0, −1, −2, −3 or −4, the vacancy may have a lower structure than this search found. So the values that this is estimated to change most aren't given, and others may be off by some tenths of an eV. The other values and notes are for the structures that were found, which may persist behind a barrier that wasn't calculated.", "The remaining notes are on the crystal's structure and ground state.", "At its size, the gap in r²SCAN is typically 20 to 40% too narrow, by our tests, and can be under half the real one."]}, "run_times": {"this_property": ["Our DFT code, r²SCAN single point (8 atoms, 4×4×4 k-mesh): 9 s on 4 vCPUs (AMD EPYC).", "Our DFT code, HSE06 single point with band energies (8 atoms, 75 k-points, bands at 3 k-points): 60 s on 16 vCPUs (AMD EPYC).", "Our DFT code, r²SCAN single point with band energies (8 atoms, 5×5×5 k-mesh, bands at 4 k-points): 12 s on 4 vCPUs (AMD EPYC).", "Our DFT code, r²SCAN DFPT Γ-point phonons, permittivity and Born charges with their ground state (8 atoms, 128 k-points, further k-points of its own for the field's response): 63 s on 16 vCPUs (AMD EPYC).", "pydefect, finite-size charge corrections, 45 runs: 2 to 4 s each on 4 vCPUs, summing to 1.7 min.", "Its runs, timed or not, include those on the perfect crystal, and the semilocal search for the defect's structures."]}}